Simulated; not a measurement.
{"formula": "BaMn3(PO4)3", "space_group": "Imma", "property": "refractive index and optical absorption", "method": {"name": "r²SCAN+U by independent particles, moved to HSE06's gap, without excitons, local fields, phonons or spin–orbit coupling", "program": "dft", "known_error": "We have no test on magnets, and in our tests on 54 other crystals with direct gaps over 1.2 eV, it missed the refractive index measured below the gap by 3% on average."}, "notes": ["HSE06 can hold up moments and open a false gap in a compound that is really a metal, as many with one d electron or a mixed valence are.", "The onsets share the error of HSE06's gap. In our tests on 44 magnetic insulators of 3d metals, HSE06 missed the measured gap, mostly an edge of absorption, by 0.7 eV on average, and was usually too wide.", "Coordinates of k are in the reciprocal axes of the conventional cell.", "The remaining notes are on the crystal's structure and ground state.", "In our tests on oxides of divalent Mn or Ni, the gap in r²SCAN with a U was mostly too narrow, by up to 1.8 eV.", "r²SCAN+U can choose the wrong magnetic order, or give one to a crystal that really has none."], "caution": "Some of these results are doubtful; see the notes after them.", "values": {"refractive_index_at_long_wavelengths": 1.89, "electronic_permittivity": 3.58, "refractive_index_at_589_nm": 1.54, "refractive_index_at_589_nm_by_polarisation": {"along a": 1.36, "along b": 1.74, "along c": 1.72}, "birefringence_at_long_wavelengths": 0.256, "birefringence_at_589_nm": 0.385, "abbe_number": null, "onset_of_direct_absorption_at_1_per_μm_eV": 1.39, "onset_above_band_gap_eV": 0.01, "onset_of_direct_absorption_at_10_per_μm_eV": 1.87, "direct_absorption_at_589_nm_per_μm": 15, "efficiency_of_an_ideal_solar_cell_0.5_μm_thick_by_direct_absorption_percent": 32.2}, "structure": {"cell": {"a": 10.407, "b": 14.005, "c": 6.729}, "sites": [["Ba", "4e", 0, 0.25, 0.3871], ["Mn", "4a", 0, 0, 0], ["Mn", "8g", 0.25, 0.6322, 0.25], ["P", "4e", 0, 0.25, 0.8995], ["P", "8g", 0.25, 0.0707, 0.25], ["O", "8h", 0, 0.1598, 0.0263], ["O", "8i", 0.1183, 0.25, 0.7581], ["O", "16j", 0.1381, 0.0018, 0.7999], ["O", "16j", 0.2113, 0.1304, 0.4287]], "relaxed_in": "r²SCAN+U (U = 1.7 eV on Mn)", "starting_structure": "a measured one from the Crystallography Open Database"}, "ground_state": {"method": "r²SCAN+U", "program": "dft", "energy_above_hull_meV_per_atom": 0, "magnetic_order": "ferromagnetic", "kind_of_order_is_decided_in_this_method": false}, "notes_on_the_results": {"notes": ["Every transition is moved up by 1.03 eV, which makes the least direct gap 1.37 eV, as in HSE06. That is also its band gap.", "The transition across r²SCAN+U's least direct gap, at the zone-boundary point k = (0, 1, 0), is weak: its Kane energy 2|p|²/m is 0.07 eV, as a mean over polarisations (0.00 along a, 0.00 along b and 0.22 along c). No transition at that point up to 3.0 eV higher has a mean Kane energy of 1 eV.", "Some polarisation reaches 1 per μm at 1.37 eV, and at 1.70 eV all of them do, a spread of 0.32 eV. By axis, it is first reached at 1.56 eV along a, 1.70 eV along b and 1.37 eV along c.", "Up to 8 eV, the mean ε₂, smoothed, has peaks of 2.6 at 2.0 eV, 0.51 at 3.5 eV and 0.40 at 4.5 eV.", "Light of 589 nm lies above the direct gap, so the index there is the real part of a complex one, which we haven't tested and which can change fast with the wavelength. The mean index doesn't rise from 656 nm to 486, where it is 2.21 and 1.54, so it has no Abbe number.", "Sunlight (AM1.5G) offers 33.9 mA/cm² above the band gap of 1.37 eV, of which a film 500 nm thick on a mirror, with no reflection at its front, absorbs 32.5. With only the radiative loss of a perfect absorber with that gap, a film's efficiency would be 32.2%. That is as uncertain as the absorption near the edge.", "The shift exceeds the gap that it corrects, so the strength of the absorption near the edge is uncertain. Where that absorption is strong, the index is uncertain too, even at long wavelengths. In a magnet one shift for all transitions is crude, and those within an ion's own shell, which colour many such crystals, are missing.", "The remaining notes are on the crystal's structure and ground state.", "The magnetic order is undecided, since the lowest states are too close to rank with confidence.", "The gap depends on the order: in r²SCAN+U and on the same k-points, another state, with opposed spins and no net moment, has a gap that is 0.09 eV wider."]}, "run_times": {"this_property": ["HSE06 single point with band energies (38 atoms, 3×3×3 k-mesh, bands at 3 k-points, spin-polarised): 82 s on 32 vCPUs (AMD EPYC).", "r²SCAN+U single point with independent-particle optics, 2 runs (38 atoms, 96 k-points, spin-polarised): 84 s (1 k-point for the optics, 84 empty bands) and 38 min (148 empty bands) on 16 vCPUs (AMD EPYC).", "Together these used 11 vCPU-hours."]}}